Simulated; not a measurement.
{"step": "MoCl5* + BH2* → MoCl4* + BH2Cl*", "face": "Mo(110)", "about": "Part of a network of reactions for the thermal atomic layer deposition of Mo on itself. The slab was cut from the crystal at rev-vdW-DF2's lattice (a = 3.149 Å), and is 6.7 Å thick, with its lowest 50% of atoms held. In rev-vdW-DF2's tests of this slab with Cl, CO and an adatom, a finer k-mesh than the energies' moved an energy of adsorption by up to 0.03 eV (1.5%), a wider cell (where the site was the same) by 0.02 eV (0.8%), and more held layers by 0.02 eV (0.9%), where the percentages are of those energies' mean size. ", "method": "Plane-wave PAW DFT in our DFT code. rev-vdW-DF2 made the structures and vibrations, from starts that learned potentials proposed, and r²SCAN+rVV10, optB88-vdW and RPBE are single points on those structures. optB88-vdW is close kin to rev-vdW-DF2, so their agreement shows little, and RPBE has no dispersion, so it binds large fragments too weakly. A star marks what is adsorbed. Each fragment is alone in its cell on a clean face, where a film that grows is crowded and rough. Energies are electronic, with no zero-point energy unless they say so. The slab is Mo64, with its lowest 32 atoms held, in a cell of 1.12 nm² by 25 Å, with a dipole correction. Its k-mesh is 2×2 shifted for structures and 3×3 for energies, which are extrapolated from a Gaussian smearing of 0.2 eV. Each energy had a search for lower electronic states. rev-vdW-DF2's also tested for a magnet, and the other methods have spin only where it found one. Reactants and products are each at their lowest found, and apart, from runs that aren't among those timed here. For a metal complex that any cycle doses, a whole silane, H2, O2, O3 and N2O, that is only among the forms in which it lands from the gas.", "search": "The learned potential PET-MAD began 36 scans and 80 guesses with the bonds half made, and refined the lowest.", "known_errors": ["Against 9 binding energies of H, O and small molecules on Ru, Rh and Ir, derived from measurements, the mean absolute error was 0.33 eV (29% of the mean size) in rev-vdW-DF2, 0.49 (43%) in r²SCAN+rVV10, 0.33 (29%) in optB88-vdW and 0.29 (25%) in RPBE. In rev-vdW-DF2, all of them were too strong. RPBE's error is mostly that of NH₃ and two alkanes, which it binds too weakly or not at all. In rev-vdW-DF2, 7 differences between them of over 0.2 eV (0.61 on average) were 25% off, and 100% had the right sign. So rev-vdW-DF2 missed our pass mark (0.2 eV and 25%, with differences under 50% off and 85% right in sign). Trends between faces are barely tested. No measured case had a halogen, a precursor or a large ligand, or was on Mo or a compound.", "In all 26 whole reactions that were checked against tabulated enthalpies (of metal halides, carbonyls and RuO₄), all four methods put the way from the gaseous precursor to the film too far uphill, by a mean 1.6 to 1.9 eV a molecule (47% to 57% of the mean size). Their spread doesn't show this error, and how it's shared among the steps is unknown.", "A random 162 steps were searched again on PET-MAD alone, about three times as hard and from another seed. In rev-vdW-DF2 its top was over 0.1 eV lower (about 14% of a typical barrier) in 24, and that much higher in 11. Only 10 of the lower ones were converged saddles that lead to the products, and those were at most 0.5 eV lower.", "As a test of the program alone, VASP made r²SCAN+rVV10 single points on the same structures for 1099 steps of smaller fragments without spin. Its barriers differed from our DFT code's by a mean 0.004 eV (0.6% of their mean size), and by at most 0.03."], "outcome": "Its barrier is unknown, which doesn't show that the step is slow. The search with the potential found no path from these reactants to these products.", "reaction_energy_eV": {"rev-vdW-DF2": -0.43, "r²SCAN+rVV10": -0.28, "optB88-vdW": -0.5, "RPBE": -0.51, "range": "0.23 eV, 53% of their mean size (0.22 eV without RPBE)", "signs": "agree"}, "run_times": ["a search for a fragment's poses with the learned potential PET-MAD (70 atoms): 334 s on 16 vCPUs (AMD EPYC).", "a search for a step's saddles with the learned potential PET-MAD (73 atoms): 3,107 s on 16 vCPUs (AMD EPYC)."]}